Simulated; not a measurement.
{"formula": "Mg5RhCu4", "space_group": "P4/mmm", "property": "Bader charges", "method": {"name": "r²SCAN, with Bader's analysis of the density", "program": "our DFT code", "known_error": "In our tests on over 100 crystals, our DFT code's and VASP's mean charges of an element differed by 0.01 e in the median, and by about 0.3 e at most, in perchlorates, where our DFT code's match a calculation with all the electrons."}, "notes": ["Sites are numbered by element in the order of the structure's list, and are given only where an element's atoms differ by 0.05 e or more.", "A Bader charge is not an oxidation state: in a salt it's usually smaller, and in an alloy it also counts how the atoms share the space.", "Our own script averages the atoms' charges, and gives any maximum of the density on a bond between two like atoms of a non-metal or metalloid to those atoms.", "Electrons between the atoms, as in an electride, count as an atom's unless the density has a maximum there."], "structure": {"cell": {"a": 3.136, "c": 15.359}, "sites": [["Mg", "1a", 0, 0, 0], ["Mg", "2g", 0, 0, 0.2013], ["Mg", "2g", 0, 0, 0.4043], ["Rh", "1d", 0.5, 0.5, 0.5], ["Cu", "2h", 0.5, 0.5, 0.1013], ["Cu", "2h", 0.5, 0.5, 0.3031]], "relaxed_in": "r²SCAN", "starting_structure": "a calculated one from the Alexandria database"}, "values": {"mean_charges_e": {"Mg": 1.56, "Rh": -1.9, "Cu": -1.47}, "charges_of_unlike_sites_e": {"Cu1": -1.55, "Cu2": -1.4}, "mean_basin_volumes_Å3": {"Mg": 5.7, "Rh": 26.1, "Cu": 24.1}}, "ground_state": {"method": "r²SCAN", "program": "our DFT code", "energy_above_hull_meV_per_atom": 61, "magnetic_order": "none"}, "run_times": {"this_property": ["Our DFT code, r²SCAN single point with Bader charges (10 atoms, 576 k-points): 22 s on 4 vCPUs (AMD EPYC)."]}}